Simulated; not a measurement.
{"formula": "Cd2Sn2SbP3", "space_group": "C2", "property": "Bader charges", "method": {"name": "r²SCAN+rVV10, with Bader's analysis of the density", "program": "our DFT code", "known_error": "In our tests on over 100 crystals, our DFT code's and VASP's mean charges of an element differed by 0.01 e in the median, and by about 0.3 e at most, in perchlorates, where our DFT code's match a calculation with all the electrons."}, "notes": ["A Bader charge is not an oxidation state: in a salt it's usually smaller, and in an alloy it also counts how the atoms share the space.", "Our own script averages the atoms' charges, and gives any maximum of the density on a bond between two like atoms of a non-metal or metalloid to those atoms.", "The values leave out spin–orbit coupling.", "The remaining notes are on the crystal's structure and ground state.", "The ground state's two gaps alone don't show whether spin–orbit coupling has inverted the bands."], "caution": "The crystal's structure or ground state is in some doubt; see the notes after the results.", "structure": {"cell": {"a": 13.273, "b": 6.029, "c": 6.097, "beta": 116.65}, "sites": [["Cd", "4c", 0.1358, 0, 0.8632], ["Sn", "4c", 0.1286, 0.5332, 0.3909], ["Sb", "2a", 0, 0.2603, 0], ["P", "2b", 0, 0.7672, 0.5], ["P", "4c", 0.2505, 0.2739, 0.7393]], "relaxed_in": "r²SCAN+rVV10", "starting_structure": "a calculated one from the Open Quantum Materials Database"}, "values": {"mean_charges_e": {"Cd": 0.57, "Sn": 0.88, "Sb": -0.38, "P": -0.84}, "mean_basin_volumes_Å3": {"Cd": 22.7, "Sn": 24.2, "Sb": 37.2, "P": 29.0}}, "ground_state": {"method": "r²SCAN+rVV10", "program": "our DFT code", "energy_above_hull_meV_per_atom": 25, "magnetic_order": "none"}, "notes_on_the_results": {"notes": ["The remaining notes are on the crystal's structure and ground state.", "In r²SCAN+rVV10, a gap as narrow as this crystal's is often half the real one, or less."]}, "run_times": {"this_property": ["Our DFT code, r²SCAN+rVV10 single point with Bader charges (8 atoms, 200 k-points): 37 s on 4 vCPUs (AMD EPYC)."]}}